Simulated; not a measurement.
{"formula": "KTh2(PO4)3", "space_group": "C2/c", "property": "electric field gradients and quadrupole couplings", "method": {"name": "r²SCAN", "program": "dft", "known_error": "In our tests on 74 crystals, 83 quadrupole couplings of various elements lay typically 10% from the measured ones, and within 25% four times in five, though small ones can be far off."}, "notes": ["The gradients are for atoms at rest. Vzz is the tensor's principal value of largest size. A coupling is the size of eQVzz/h, for the isotope's tabulated quadrupole moment Q (Stone, IAEA, INDC(NDS)-0833, 2021). A site's number counts its element's sites in the structure's order.", "Spin–orbit coupling is left out, which can move the gradients at and beside Th. In our tests it moved some heavy elements' by next to nothing, and Bi's in Bi₂Se₃ by over half.", "We haven't compared a gradient at Th with measurement, so the known error doesn't cover it.", "The remaining notes are on the crystal's structure and ground state.", "The gap in r²SCAN is typically 20 to 30% too narrow, by our tests."], "caution": "Some of these results are doubtful; see the notes after them.", "structure": {"cell": {"a": 17.691, "b": 6.862, "c": 8.155, "beta": 101.89}, "sites": [["K", "4e", 0, 0.0993, 0.25], ["Th", "8f", 0.1538, 0.4071, 0.0341], ["P", "4e", 0, 0.5995, 0.25], ["P", "8f", 0.1903, 0.0882, 0.6847], ["O", "8f", 0.0256, 0.2787, 0.9093], ["O", "8f", 0.0714, 0.4697, 0.2457], ["O", "8f", 0.1419, 0.0967, 0.1569], ["O", "8f", 0.154, 0.2534, 0.5713], ["O", "8f", 0.2027, 0.151, 0.8723], ["O", "8f", 0.2249, 0.4523, 0.3296]], "relaxed_in": "r²SCAN", "starting_structure": "a measured one from the Crystallography Open Database"}, "values": {"sites": {"K": {"Vzz_1e21_V_per_m2": 2.19, "asymmetry": 0.51, "Vzz_axis": "at 89° to its shortest bond (to O)", "isotope": "39K", "quadrupole_coupling_size_MHz": 3.19, "highest_NQR_line_MHz": 1.66}, "Th": {"Vzz_1e21_V_per_m2": -25.4, "asymmetry": 0.91, "isotope": "229Th", "quadrupole_coupling_size_MHz": 1910, "highest_NQR_line_MHz": 512}, "P1": {"Vzz_1e21_V_per_m2": -1.96, "asymmetry": 0.2}, "P2": {"Vzz_1e21_V_per_m2": 2.37, "asymmetry": 0.8}, "O1": {"Vzz_1e21_V_per_m2": 7.1, "asymmetry": 0.11, "isotope": "17O", "quadrupole_coupling_size_MHz": 4.4, "highest_NQR_line_MHz": 1.32}, "O2": {"Vzz_1e21_V_per_m2": 7.57, "asymmetry": 0.27, "isotope": "17O", "quadrupole_coupling_size_MHz": 4.68, "highest_NQR_line_MHz": 1.39}, "O3": {"Vzz_1e21_V_per_m2": 8.74, "asymmetry": 0.29, "isotope": "17O", "quadrupole_coupling_size_MHz": 5.41, "highest_NQR_line_MHz": 1.6}, "O4": {"Vzz_1e21_V_per_m2": 8.7, "asymmetry": 0.06, "isotope": "17O", "quadrupole_coupling_size_MHz": 5.39, "highest_NQR_line_MHz": 1.61}, "O5": {"Vzz_1e21_V_per_m2": 7.94, "asymmetry": 0.56, "isotope": "17O", "quadrupole_coupling_size_MHz": 4.92, "highest_NQR_line_MHz": 1.4}, "O6": {"Vzz_1e21_V_per_m2": 8.24, "asymmetry": 0.51, "isotope": "17O", "quadrupole_coupling_size_MHz": 5.1, "highest_NQR_line_MHz": 1.46}}}, "ground_state": {"method": "r²SCAN", "program": "dft", "energy_above_hull_meV_per_atom": 0, "magnetic_order": "none"}, "notes_on_the_results": {"notes": ["Where the asymmetry is near 1, Vzz's sign and axis say little."]}, "run_times": {"this_property": ["r²SCAN single point with electric field gradients (36 atoms, 100 k-points): 15 s on 16 vCPUs (AMD EPYC)."]}}